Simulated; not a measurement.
{"material": "amorphous Al₀.₅B₀.₅O₀.₉₁N₀.₃₉ on GaN", "family": "amorphous insulators on GaN and silicon carbide", "design": {"channel": "GaN", "host": "Al", "guest": "B", "share": 0.5, "nitrogen": 0.3}, "what": "one periodic stack of amorphous Al₀.₅B₀.₅O₀.₉₁N₀.₃₉ and GaN(0001), with two interfaces", "formula": "Al31Ga120B31H18N146O63", "method": "Quenched from the melt with the learned potential PET-MAD, and partly relaxed in r²SCAN with the channel's inner planes held. The barriers use this stack's line-up, HSE06 edges for the channel, and dielectric-dependent PBE0 edges for the vibrating glass. The channel is two mirrored halves, whose backs are capped with hydrogen and face each other across a gap.", "check_against_measurements": {"summary": "Barriers for holes were compared with 18 photoemission values from three groups, mostly of simple oxides on GaN. A change of insulator within one group's values was 0.63 eV off, against 1.03 eV for predicting no change, but among the metal oxides alone it was hardly better than predicting no change. Barriers for electrons failed the same check (1.6 eV off, no better than no change), and oxynitrides, the interface's own dipole and the other properties are unchecked.", "properties": {"barrier for holes": {"bar": "missed, with an error in a change of 0.63 eV, where 0.5 was allowed and predicting no change gives 1.03", "least_change_taken_as_resolved": "0.65 eV"}}, "failed": {"barrier for electrons": "an error in a change of 1.63 eV, against a bar of 0.50 and 1.60 for predicting no change"}}, "known_limit": "Against 12 measured cases on GaN and SiC, ten of this method's conduction edges were within about 0.8 eV, as often high as low. MgO's was about 3 eV too low, and that of an oxide of Al and Ti 1.5 eV too high. So a change in the barrier for electrons between insulators was no better than predicting none.", "caveats": ["By our own rule, a cell is partly crystallised if its cations' strongest Bragg peak is over half a perfect crystal's. Glassy ones have 0.15 to 0.4 of it, and some lie between.", "The hybrid's gaps of these glasses can miss those of real films by about 2 eV either way. Silica's is 9.9 eV against a measured 8.9 (Afanas'ev and Stesmans, 2000), and MgO's barriers on GaN are 2.3 eV for holes and 0.1 for electrons, against a measured 1.2 and 2.8 (Supardan and colleagues, 2019)."], "against_photoemission": "This very pair wasn't compared. In the check's Al₂O₃ on GaN, the insulator's conduction edge over the channel's valence edge is 0.13 eV above the median of 3 series of measurements (whose values span 0.8 eV), and the barrier for holes is within 0.1 eV of the median of 2 series of measurements (whose values span 0.8 eV). In the check's Al₀.₆₄Ti₀.₃₆O₁.₆₈ on GaN, the insulator's conduction edge over the channel's valence edge is 1.55 eV above one group's measured value, and the barrier for holes is 0.66 eV above one group's measured value. Nitrogen moves the valence edge, and this design may miss by another amount.", "quench_ps": 13.8, "partly_crystallised": false, "strongest_bragg_peak_of_the_cations": 0.148, "barriers_ev": {"electrons": 2.954, "holes": 0.7}, "r2scan_gap_at_one_k_point_ev": 1.182, "largest_force_left_ev_angstrom": 0.124, "structure_from_learned_potential": {"lattice_angstrom": [[9.567, 5.524, 0.0], [-9.567, 5.524, 0.0], [0.0, 0.0, 47.116]], "sites_fractional": [["Ga", 0.002, 0.4978, 0.5934], ["Ga", 0.172, 0.8316, 0.5962], ["Ga", 0.991, 0.9985, 0.5936], ["Ga", 0.1739, 0.3377, 0.5944], ["Ga", 0.3327, 0.6698, 0.5973], ["Ga", 0.3259, 0.1586, 0.5922], ["Ga", 0.4949, 0.4975, 0.5935], ["Ga", 0.6651, 0.8325, 0.596], ["Ga", 0.5027, 0.0013, 0.596], ["Ga", 0.6637, 0.3337, 0.5935], ["Ga", 0.8344, 0.6662, 0.5966], ["Ga", 0.8335, 0.1681, 0.5915], ["N", 0.1662, 0.665, 0.5814], ["N", 0.3354, 0.9991, 0.5816], ["N", 0.1627, 0.1635, 0.5815], ["N", 0.3336, 0.5065, 0.5808], ["N", 0.4981, 0.8332, 0.5823], ["N", 0.4941, 0.3266, 0.5807], ["N", 0.6675, 0.6653, 0.5821], ["N", 0.8272, 0.9994, 0.5799], ["N", 0.6684, 0.1698, 0.5813], ["N", 0.834, 0.4993, 0.5821], ["N", 0.0011, 0.834, 0.5838], ["N", 0.0026, 0.3299, 0.5811], ["Ga", 0.1679, 0.6669, 0.5403], ["Ga", 0.3338, 0.9993, 0.5399], ["Ga", 0.166, 0.1665, 0.5396], ["Ga", 0.3336, 0.502, 0.5399], ["Ga", 0.4995, 0.8326, 0.5409], ["Ga", 0.4994, 0.3329, 0.5393], ["Ga", 0.6673, 0.6671, 0.5406], ["Ga", 0.8318, 0.999, 0.5391], ["Ga", 0.6661, 0.1665, 0.5396], ["Ga", 0.8337, 0.5006, 0.5402], ["Ga", 0.0002, 0.8327, 0.5409], ["Ga", 0.0007, 0.333, 0.5395], ["N", 0.0, 0.5, 0.5268], ["N", 0.1667, 0.8333, 0.5268], ["N", 0.0, 0.0, 0.5268], ["N", 0.1667, 0.3333, 0.5268], ["N", 0.3333, 0.6667, 0.5268], ["N", 0.3333, 0.1667, 0.5268], ["N", 0.5, 0.5, 0.5268], ["N", 0.6667, 0.8333, 0.5268], ["N", 0.5, 0.0, 0.5268], ["N", 0.6667, 0.3333, 0.5268], ["N", 0.8333, 0.6667, 0.5268], ["N", 0.8333, 0.1667, 0.5268], ["Ga", 0.0, 0.5, 0.4853], ["Ga", 0.1667, 0.8333, 0.4853], ["Ga", 0.0, 0.0, 0.4853], ["Ga", 0.1667, 0.3333, 0.4853], ["Ga", 0.3333, 0.6667, 0.4853], ["Ga", 0.3333, 0.1667, 0.4853], ["Ga", 0.5, 0.5, 0.4853], ["Ga", 0.6667, 0.8333, 0.4853], ["Ga", 0.5, 0.0, 0.4853], ["Ga", 0.6667, 0.3333, 0.4853], ["Ga", 0.8333, 0.6667, 0.4853], ["Ga", 0.8333, 0.1667, 0.4853], ["N", 0.1667, 0.6667, 0.4717], ["N", 0.3333, 1.0, 0.4717], ["N", 0.1667, 0.1667, 0.4717], ["N", 0.3333, 0.5, 0.4717], ["N", 0.5, 0.8333, 0.4717], ["N", 0.5, 0.3333, 0.4717], ["N", 0.6667, 0.6667, 0.4717], ["N", 0.8333, 1.0, 0.4717], ["N", 0.6667, 0.1667, 0.4717], ["N", 0.8333, 0.5, 0.4717], ["N", 0.0, 0.8333, 0.4717], ["N", 1.0, 0.3333, 0.4717], ["Ga", 0.1667, 0.6667, 0.4301], ["Ga", 0.3333, 1.0, 0.4301], ["Ga", 0.1667, 0.1667, 0.4301], ["Ga", 0.3333, 0.5, 0.4301], ["Ga", 0.5, 0.8333, 0.4301], ["Ga", 0.5, 0.3333, 0.4301], ["Ga", 0.6667, 0.6667, 0.4301], ["Ga", 0.8333, 1.0, 0.4301], ["Ga", 0.6667, 0.1667, 0.4301], ["Ga", 0.8333, 0.5, 0.4301], ["Ga", 0.0, 0.8333, 0.4301], ["Ga", 1.0, 0.3333, 0.4301], ["N", 0.0, 0.5, 0.4165], ["N", 0.1667, 0.8333, 0.4165], ["N", 0.0, 0.0, 0.4165], ["N", 0.1667, 0.3333, 0.4165], ["N", 0.3333, 0.6667, 0.4165], ["N", 0.3333, 0.1667, 0.4165], ["N", 0.5, 0.5, 0.4165], ["N", 0.6667, 0.8333, 0.4165], ["N", 0.5, 0.0, 0.4165], ["N", 0.6667, 0.3333, 0.4165], ["N", 0.8333, 0.6667, 0.4165], ["N", 0.8333, 0.1667, 0.4165], ["Ga", 0.0, 0.5, 0.375], ["Ga", 0.1667, 0.8333, 0.375], ["Ga", 0.0, 0.0, 0.375], ["Ga", 0.1667, 0.3333, 0.375], ["Ga", 0.3333, 0.6667, 0.375], ["Ga", 0.3333, 0.1667, 0.375], ["Ga", 0.5, 0.5, 0.375], ["Ga", 0.6667, 0.8333, 0.375], ["Ga", 0.5, 0.0, 0.375], ["Ga", 0.6667, 0.3333, 0.375], ["Ga", 0.8333, 0.6667, 0.375], ["Ga", 0.8333, 0.1667, 0.375], ["N", 0.1667, 0.6667, 0.3614], ["N", 0.3333, 1.0, 0.3614], ["N", 0.1667, 0.1667, 0.3614], ["N", 0.3333, 0.5, 0.3614], ["N", 0.5, 0.8333, 0.3614], ["N", 0.5, 0.3333, 0.3614], ["N", 0.6667, 0.6667, 0.3614], ["N", 0.8333, 1.0, 0.3614], ["N", 0.6667, 0.1667, 0.3614], ["N", 0.8333, 0.5, 0.3614], ["N", 0.0, 0.8333, 0.3614], ["N", 1.0, 0.3333, 0.3614], ["H", 0.3333, 1.0, 0.3398], ["H", 0.1667, 0.1667, 0.3398], ["H", 0.3333, 0.5, 0.3398], ["H", 0.5, 0.8333, 0.3398], ["H", 0.6667, 0.6667, 0.3398], ["H", 0.6667, 0.1667, 0.3398], ["H", 0.8333, 0.5, 0.3398], ["H", 0.0, 0.8333, 0.3398], ["H", 1.0, 0.3333, 0.3398], ["Ga", 0.0026, 0.5012, 0.9982], ["Ga", 0.164, 0.8318, 0.0045], ["Ga", 0.9989, 0.9943, 0.0008], ["Ga", 0.17, 0.3356, 0.001], ["Ga", 0.3357, 0.6713, 0.003], ["Ga", 0.3322, 0.1605, 0.0006], ["Ga", 0.4983, 0.5006, 0.9979], ["Ga", 0.663, 0.8313, 0.9971], ["Ga", 0.4978, 0.0005, 0.9986], ["Ga", 0.6663, 0.3338, 0.0008], ["Ga", 0.8294, 0.6596, 0.0019], ["Ga", 0.8314, 0.1679, 0.9999], ["N", 0.1657, 0.6658, 0.0153], ["N", 0.3324, 0.9961, 0.0149], ["N", 0.1644, 0.1637, 0.0128], ["N", 0.3352, 0.5021, 0.0137], ["N", 0.5046, 0.8388, 0.0141], ["N", 0.4985, 0.3353, 0.0135], ["N", 0.6639, 0.6649, 0.0126], ["N", 0.8332, 0.9997, 0.0117], ["N", 0.6644, 0.166, 0.0137], ["N", 0.8348, 0.4961, 0.0138], ["N", 0.996, 0.8305, 0.0158], ["N", 0.0009, 0.3325, 0.0127], ["Ga", 0.1661, 0.6658, 0.056], ["Ga", 0.3344, 0.9999, 0.0558], ["Ga", 0.1665, 0.166, 0.055], ["Ga", 0.3345, 0.5003, 0.0553], ["Ga", 0.5017, 0.8353, 0.055], ["Ga", 0.5002, 0.3344, 0.0548], ["Ga", 0.6656, 0.6665, 0.0545], ["Ga", 0.8327, 0.9996, 0.0543], ["Ga", 0.6659, 0.1663, 0.055], ["Ga", 0.834, 0.4992, 0.0551], ["Ga", 0.9992, 0.8331, 0.0564], ["Ga", 1.0, 0.3336, 0.0546], ["N", 0.0, 0.5, 0.0687], ["N", 0.1667, 0.8333, 0.0687], ["N", 0.0, 0.0, 0.0687], ["N", 0.1667, 0.3333, 0.0687], ["N", 0.3333, 0.6667, 0.0687], ["N", 0.3333, 0.1667, 0.0687], ["N", 0.5, 0.5, 0.0687], ["N", 0.6667, 0.8333, 0.0687], ["N", 0.5, 0.0, 0.0687], ["N", 0.6667, 0.3333, 0.0687], ["N", 0.8333, 0.6667, 0.0687], ["N", 0.8333, 0.1667, 0.0687], ["Ga", 0.0, 0.5, 0.1102], ["Ga", 0.1667, 0.8333, 0.1102], ["Ga", 0.0, 0.0, 0.1102], ["Ga", 0.1667, 0.3333, 0.1102], ["Ga", 0.3333, 0.6667, 0.1102], ["Ga", 0.3333, 0.1667, 0.1102], ["Ga", 0.5, 0.5, 0.1102], ["Ga", 0.6667, 0.8333, 0.1102], ["Ga", 0.5, 0.0, 0.1102], ["Ga", 0.6667, 0.3333, 0.1102], ["Ga", 0.8333, 0.6667, 0.1102], ["Ga", 0.8333, 0.1667, 0.1102], ["N", 0.1667, 0.6667, 0.1238], ["N", 0.3333, 1.0, 0.1238], ["N", 0.1667, 0.1667, 0.1238], ["N", 0.3333, 0.5, 0.1238], ["N", 0.5, 0.8333, 0.1238], ["N", 0.5, 0.3333, 0.1238], ["N", 0.6667, 0.6667, 0.1238], ["N", 0.8333, 1.0, 0.1238], ["N", 0.6667, 0.1667, 0.1238], ["N", 0.8333, 0.5, 0.1238], ["N", 0.0, 0.8333, 0.1238], ["N", 1.0, 0.3333, 0.1238], ["Ga", 0.1667, 0.6667, 0.1654], ["Ga", 0.3333, 1.0, 0.1654], ["Ga", 0.1667, 0.1667, 0.1654], ["Ga", 0.3333, 0.5, 0.1654], ["Ga", 0.5, 0.8333, 0.1654], ["Ga", 0.5, 0.3333, 0.1654], ["Ga", 0.6667, 0.6667, 0.1654], ["Ga", 0.8333, 1.0, 0.1654], ["Ga", 0.6667, 0.1667, 0.1654], ["Ga", 0.8333, 0.5, 0.1654], ["Ga", 0.0, 0.8333, 0.1654], ["Ga", 1.0, 0.3333, 0.1654], ["N", 0.0, 0.5, 0.179], ["N", 0.1667, 0.8333, 0.179], ["N", 0.0, 0.0, 0.179], ["N", 0.1667, 0.3333, 0.179], ["N", 0.3333, 0.6667, 0.179], ["N", 0.3333, 0.1667, 0.179], ["N", 0.5, 0.5, 0.179], ["N", 0.6667, 0.8333, 0.179], ["N", 0.5, 0.0, 0.179], ["N", 0.6667, 0.3333, 0.179], ["N", 0.8333, 0.6667, 0.179], ["N", 0.8333, 0.1667, 0.179], ["Ga", 0.0, 0.5, 0.2205], ["Ga", 0.1667, 0.8333, 0.2205], ["Ga", 0.0, 0.0, 0.2205], ["Ga", 0.1667, 0.3333, 0.2205], ["Ga", 0.3333, 0.6667, 0.2205], ["Ga", 0.3333, 0.1667, 0.2205], ["Ga", 0.5, 0.5, 0.2205], ["Ga", 0.6667, 0.8333, 0.2205], ["Ga", 0.5, 0.0, 0.2205], ["Ga", 0.6667, 0.3333, 0.2205], ["Ga", 0.8333, 0.6667, 0.2205], ["Ga", 0.8333, 0.1667, 0.2205], ["N", 0.1667, 0.6667, 0.2341], ["N", 0.3333, 1.0, 0.2341], ["N", 0.1667, 0.1667, 0.2341], ["N", 0.3333, 0.5, 0.2341], ["N", 0.5, 0.8333, 0.2341], ["N", 0.5, 0.3333, 0.2341], ["N", 0.6667, 0.6667, 0.2341], ["N", 0.8333, 1.0, 0.2341], ["N", 0.6667, 0.1667, 0.2341], ["N", 0.8333, 0.5, 0.2341], ["N", 0.0, 0.8333, 0.2341], ["N", 1.0, 0.3333, 0.2341], ["H", 0.3333, 1.0, 0.2557], ["H", 0.1667, 0.1667, 0.2557], ["H", 0.3333, 0.5, 0.2557], ["H", 0.5, 0.8333, 0.2557], ["H", 0.6667, 0.6667, 0.2557], ["H", 0.6667, 0.1667, 0.2557], ["H", 0.8333, 0.5, 0.2557], ["H", 0.0, 0.8333, 0.2557], ["H", 1.0, 0.3333, 0.2557], ["O", 0.5077, 0.787, 0.7573], ["O", 0.0039, 0.7414, 0.8482], ["O", 0.023, 0.9467, 0.8305], ["N", 0.4812, 0.4654, 0.6324], ["Al", 0.6861, 0.9055, 0.7621], ["Al", 0.6546, 0.1892, 0.9415], ["Al", 0.6526, 0.1926, 0.6494], ["O", 0.6134, 0.558, 0.7812], ["O", 0.8983, 0.4014, 0.7782], ["O", 0.8666, 0.6728, 0.9629], ["B", 0.5112, 0.5055, 0.7595], ["Al", 0.0456, 0.7363, 0.7526], ["O", 0.6904, 0.2862, 0.8046], ["Al", 0.5819, 0.1969, 0.8319], ["N", 0.1486, 0.844, 0.7198], ["O", 0.5687, 0.1527, 0.6842], ["B", 0.2599, 0.8157, 0.7018], ["B", 0.8332, 0.7558, 0.8905], ["B", 0.2404, 0.9994, 0.7266], ["B", 0.4206, 0.092, 0.9476], ["O", 0.2134, 0.7127, 0.6792], ["O", 0.5334, 0.9174, 0.6827], ["Al", 0.3254, 0.73, 0.7595], ["B", 0.2426, 0.7463, 0.6504], ["B", 0.3343, 0.4009, 0.9457], ["O", 0.3416, 0.455, 0.6735], ["N", 0.342, 0.3631, 0.864], ["B", 0.383, 0.4162, 0.8935], ["N", 0.4947, 0.1826, 0.921], ["O", 0.2917, 0.1697, 0.7938], ["B", 0.4796, 0.0049, 0.6831], ["O", 0.8128, 0.6302, 0.6357], ["O", 0.1201, 0.8094, 0.9637], ["O", 0.2092, 0.3494, 0.9613], ["O", 0.1825, 0.0768, 0.7213], ["Al", 0.1293, 0.0917, 0.8105], ["O", 0.8327, 0.2487, 0.6413], ["O", 0.0458, 0.5262, 0.9612], ["N", 0.4639, 0.3912, 0.8161], ["N", 0.3866, 0.0708, 0.7377], ["O", 0.3459, 0.9726, 0.8735], ["B", 0.5865, 0.5207, 0.8093], ["Al", 0.8276, 0.4246, 0.7449], ["B", 0.8137, 0.9577, 0.6471], ["Al", 0.4631, 0.684, 0.8786], ["N", 0.1132, 0.3717, 0.8615], ["O", 0.338, 0.7082, 0.9648], ["Al", 0.8589, 0.9615, 0.7081], ["O", 0.5036, 0.5464, 0.8976], ["B", 0.4311, 0.9375, 0.858], ["Al", 0.947, 0.1548, 0.7649], ["O", 0.3429, 0.9554, 0.6878], ["N", 0.2986, 0.341, 0.9175], ["B", 0.0044, 0.3465, 0.8439], ["N", 0.9827, 0.4281, 0.7259], ["O", 0.8353, 0.0006, 0.674], ["O", 0.6978, 0.9058, 0.7244], ["Al", 0.0414, 0.2923, 0.7082], ["Al", 0.5141, 0.5262, 0.6969], ["Al", 0.8674, 0.6714, 0.6746], ["O", 0.5338, 0.0273, 0.8406], ["Al", 0.4702, 0.8413, 0.9421], ["B", 0.1512, 0.4511, 0.8882], ["O", 0.0347, 0.4756, 0.6316], ["N", 0.0267, 0.3961, 0.6771], ["O", 0.9776, 0.9188, 0.961], ["N", 0.2056, 0.3392, 0.6339], ["Al", 0.0769, 0.4763, 0.7622], ["N", 0.4809, 0.4846, 0.9552], ["B", 0.3901, 0.9969, 0.7597], ["B", 0.6885, 0.705, 0.847], ["Al", 0.5182, 0.2275, 0.7156], ["O", 0.7664, 0.7728, 0.9144], ["N", 0.3701, 0.3922, 0.7671], ["O", 0.2146, 0.3607, 0.7255], ["O", 0.9211, 0.7042, 0.8963], ["N", 0.0399, 0.8523, 0.6713], ["B", 0.8308, 0.3366, 0.8039], ["B", 0.4388, 0.3394, 0.8459], ["O", 0.1379, 0.6618, 0.7671], ["O", 0.3419, 0.7846, 0.7221], ["O", 0.1928, 0.0504, 0.6392], ["N", 0.1988, 0.8298, 0.6354], ["B", 0.9507, 0.8304, 0.8455], ["O", 0.5729, 0.7126, 0.8507], ["B", 0.3514, 0.4141, 0.6456], ["B", 0.9776, 0.4735, 0.6971], ["B", 0.1479, 0.9127, 0.6502], ["O", 0.9464, 0.0353, 0.631], ["B", 0.2476, 0.4041, 0.7558], ["O", 0.6567, 0.3352, 0.9609], ["O", 0.3963, 0.8012, 0.8633], ["Al", 0.436, 0.1442, 0.8858], ["O", 0.5103, 0.7656, 0.9124], ["B", 0.205, 0.3205, 0.8513], ["O", 0.8041, 0.1906, 0.9613], ["O", 0.6483, 0.3364, 0.6341], ["B", 0.9969, 0.6876, 0.8746], ["N", 0.6517, 0.8298, 0.957], ["O", 0.096, 0.3228, 0.7701], ["N", 0.8893, 0.804, 0.7116], ["N", 0.3548, 0.1553, 0.962], ["N", 0.6821, 0.8576, 0.6353], ["Al", 0.5849, 0.6701, 0.9305], ["O", 0.7741, 0.0719, 0.7751], ["O", 0.6739, 0.551, 0.6801], ["O", 0.0031, 0.0466, 0.7818], ["N", 0.5009, 0.2617, 0.856], ["O", 0.688, 0.6093, 0.8279], ["Al", 0.1762, 0.6866, 0.9503], ["O", 0.0784, 0.6335, 0.8802], ["Al", 0.5181, 0.8023, 0.7161], ["O", 0.8045, 0.8307, 0.7667], ["O", 0.1149, 0.2003, 0.6841], ["O", 0.0318, 0.8565, 0.7736], ["O", 0.2767, 0.5777, 0.8873], ["Al", 0.2557, 0.2455, 0.7078], ["O", 0.9185, 0.5469, 0.6871], ["B", 0.9447, 0.9065, 0.7746], ["O", 0.2835, 0.7914, 0.9221], ["N", 0.3275, 0.6806, 0.6391], ["O", 0.2646, 0.5439, 0.7584], ["Al", 0.5206, 0.7862, 0.6574], ["O", 0.6644, 0.3174, 0.7344], ["O", 0.7468, 0.1548, 0.9149], ["Al", 0.2524, 0.7319, 0.8879], ["O", 0.372, 0.9045, 0.7774], ["O", 0.5183, 0.6916, 0.6883], ["Al", 0.6441, 0.4878, 0.6456], ["Al", 0.2043, 0.4947, 0.6566], ["N", 0.4934, 0.0152, 0.957], ["O", 0.5362, 0.0375, 0.6335], ["O", 0.4346, 0.3158, 0.7011], ["Al", 0.4974, 0.3202, 0.9464], ["N", 0.8217, 0.7936, 0.8618], ["N", 0.5726, 0.5725, 0.7335], ["B", 0.3692, 0.3126, 0.7924], ["B", 0.0319, 0.8461, 0.7015], ["Al", 0.1097, 0.1506, 0.6494], ["O", 0.9464, 0.1291, 0.7271], ["B", 0.8357, 0.1518, 0.9343], ["Al", 0.1039, 0.2659, 0.9284], ["N", 0.908, 0.3298, 0.8268], ["O", 0.868, 0.6023, 0.748], ["B", 0.9536, 0.3668, 0.6496], ["N", 0.936, 0.1061, 0.9322], ["B", 0.9864, 0.7952, 0.9614], ["Al", 0.7626, 0.6823, 0.7407], ["O", 0.153, 0.2348, 0.8292], ["O", 0.0809, 0.395, 0.912], ["Al", 0.8345, 0.9187, 0.9407]]}, "structure_after_r2scan": {"lattice_angstrom": [[9.567, 5.524, 0.0], [-9.567, 5.524, 0.0], [0.0, 0.0, 47.116]], "sites_fractional": [["Ga", 0.0021, 0.4979, 0.5938], ["Ga", 0.1724, 0.8312, 0.5964], ["Ga", 0.9918, 0.9993, 0.594], ["Ga", 0.174, 0.3376, 0.5949], ["Ga", 0.3331, 0.6697, 0.5977], ["Ga", 0.3244, 0.1563, 0.5941], ["Ga", 0.4949, 0.4962, 0.5939], ["Ga", 0.6658, 0.8331, 0.5964], ["Ga", 0.5032, 0.0018, 0.596], ["Ga", 0.6636, 0.3332, 0.594], ["Ga", 0.8345, 0.6665, 0.5973], ["Ga", 0.8342, 0.1688, 0.5931], ["N", 0.1665, 0.6647, 0.5814], ["N", 0.3354, 0.999, 0.5816], ["N", 0.1634, 0.1637, 0.5816], ["N", 0.3342, 0.5062, 0.581], ["N", 0.4987, 0.8335, 0.5824], ["N", 0.4933, 0.3247, 0.5811], ["N", 0.6676, 0.665, 0.5823], ["N", 0.828, 0.0003, 0.5802], ["N", 0.6699, 0.1705, 0.5813], ["N", 0.8342, 0.4996, 0.5823], ["N", 0.0012, 0.8341, 0.5839], ["N", 0.0027, 0.3302, 0.5814], ["Ga", 0.1679, 0.6669, 0.5405], ["Ga", 0.334, 0.9999, 0.5403], ["Ga", 0.1664, 0.1666, 0.5401], ["Ga", 0.3336, 0.502, 0.5402], ["Ga", 0.4995, 0.8327, 0.5411], ["Ga", 0.4989, 0.3321, 0.5399], ["Ga", 0.6673, 0.6671, 0.5409], ["Ga", 0.8318, 0.9995, 0.5395], ["Ga", 0.6667, 0.1668, 0.54], ["Ga", 0.8337, 0.5006, 0.5406], ["Ga", 0.0001, 0.8328, 0.5413], ["Ga", 0.0006, 0.3328, 0.5399], ["N", 0.0, 0.5, 0.5268], ["N", 0.1667, 0.8333, 0.5268], ["N", 0.0, 0.0, 0.5268], ["N", 0.1667, 0.3333, 0.5268], ["N", 0.3333, 0.6667, 0.5268], ["N", 0.3333, 0.1667, 0.5268], ["N", 0.5, 0.5, 0.5268], ["N", 0.6667, 0.8333, 0.5268], ["N", 0.5, 0.0, 0.5268], ["N", 0.6667, 0.3333, 0.5268], ["N", 0.8333, 0.6667, 0.5268], ["N", 0.8333, 0.1667, 0.5268], ["Ga", 0.0, 0.5, 0.4853], ["Ga", 0.1667, 0.8333, 0.4853], ["Ga", 0.0, 0.0, 0.4853], ["Ga", 0.1667, 0.3333, 0.4853], ["Ga", 0.3333, 0.6667, 0.4853], ["Ga", 0.3333, 0.1667, 0.4853], ["Ga", 0.5, 0.5, 0.4853], ["Ga", 0.6667, 0.8333, 0.4853], ["Ga", 0.5, 0.0, 0.4853], ["Ga", 0.6667, 0.3333, 0.4853], ["Ga", 0.8333, 0.6667, 0.4853], ["Ga", 0.8333, 0.1667, 0.4853], ["N", 0.1667, 0.6667, 0.4717], ["N", 0.3333, 1.0, 0.4717], ["N", 0.1667, 0.1667, 0.4717], ["N", 0.3333, 0.5, 0.4717], ["N", 0.5, 0.8333, 0.4717], ["N", 0.5, 0.3333, 0.4717], ["N", 0.6667, 0.6667, 0.4717], ["N", 0.8333, 1.0, 0.4717], ["N", 0.6667, 0.1667, 0.4717], ["N", 0.8333, 0.5, 0.4717], ["N", 0.0, 0.8333, 0.4717], ["N", 1.0, 0.3333, 0.4717], ["Ga", 0.1667, 0.6667, 0.4301], ["Ga", 0.3333, 1.0, 0.4301], ["Ga", 0.1667, 0.1667, 0.4301], ["Ga", 0.3333, 0.5, 0.4301], ["Ga", 0.5, 0.8333, 0.4301], ["Ga", 0.5, 0.3333, 0.4301], ["Ga", 0.6667, 0.6667, 0.4301], ["Ga", 0.8333, 1.0, 0.4301], ["Ga", 0.6667, 0.1667, 0.4301], ["Ga", 0.8333, 0.5, 0.4301], ["Ga", 0.0, 0.8333, 0.4301], ["Ga", 1.0, 0.3333, 0.4301], ["N", 0.0, 0.5, 0.4165], ["N", 0.1667, 0.8333, 0.4165], ["N", 0.0, 0.0, 0.4165], ["N", 0.1667, 0.3333, 0.4165], ["N", 0.3333, 0.6667, 0.4165], ["N", 0.3333, 0.1667, 0.4165], ["N", 0.5, 0.5, 0.4165], ["N", 0.6667, 0.8333, 0.4165], ["N", 0.5, 0.0, 0.4165], ["N", 0.6667, 0.3333, 0.4165], ["N", 0.8333, 0.6667, 0.4165], ["N", 0.8333, 0.1667, 0.4165], ["Ga", 0.0, 0.5, 0.375], ["Ga", 0.1667, 0.8333, 0.375], ["Ga", 0.0, 0.0, 0.375], ["Ga", 0.1667, 0.3333, 0.375], ["Ga", 0.3333, 0.6667, 0.375], ["Ga", 0.3333, 0.1667, 0.375], ["Ga", 0.5, 0.5, 0.375], ["Ga", 0.6667, 0.8333, 0.375], ["Ga", 0.5, 0.0, 0.375], ["Ga", 0.6667, 0.3333, 0.375], ["Ga", 0.8333, 0.6667, 0.375], ["Ga", 0.8333, 0.1667, 0.375], ["N", 0.1667, 0.6667, 0.3614], ["N", 0.3333, 1.0, 0.3614], ["N", 0.1667, 0.1667, 0.3614], ["N", 0.3333, 0.5, 0.3614], ["N", 0.5, 0.8333, 0.3614], ["N", 0.5, 0.3333, 0.3614], ["N", 0.6667, 0.6667, 0.3614], ["N", 0.8333, 1.0, 0.3614], ["N", 0.6667, 0.1667, 0.3614], ["N", 0.8333, 0.5, 0.3614], ["N", 0.0, 0.8333, 0.3614], ["N", 1.0, 0.3333, 0.3614], ["H", 0.3333, 1.0, 0.3398], ["H", 0.1667, 0.1667, 0.3398], ["H", 0.3333, 0.5, 0.3398], ["H", 0.5, 0.8333, 0.3398], ["H", 0.6667, 0.6667, 0.3398], ["H", 0.6667, 0.1667, 0.3398], ["H", 0.8333, 0.5, 0.3398], ["H", 0.0, 0.8333, 0.3398], ["H", 1.0, 0.3333, 0.3398], ["Ga", 0.0042, 0.5031, 0.9978], ["Ga", 0.1648, 0.8327, 0.0037], ["Ga", 0.9995, 0.9954, 0.0006], ["Ga", 0.1704, 0.3366, 0.0008], ["Ga", 0.3362, 0.6719, 0.0029], ["Ga", 0.333, 0.1617, 0.0005], ["Ga", 0.4987, 0.5011, 0.998], ["Ga", 0.6636, 0.8321, 0.9972], ["Ga", 0.4992, 0.0016, 0.9989], ["Ga", 0.6672, 0.3354, 0.0008], ["Ga", 0.8306, 0.6609, 0.0016], ["Ga", 0.8321, 0.1694, 0.0], ["N", 0.1667, 0.6674, 0.0152], ["N", 0.3326, 0.9964, 0.0148], ["N", 0.165, 0.1649, 0.0128], ["N", 0.3357, 0.5028, 0.0138], ["N", 0.5052, 0.8393, 0.0142], ["N", 0.4995, 0.3362, 0.0137], ["N", 0.665, 0.6655, 0.0127], ["N", 0.8342, 0.001, 0.0119], ["N", 0.6654, 0.1677, 0.0139], ["N", 0.8362, 0.4978, 0.0137], ["N", 0.9974, 0.8317, 0.0156], ["N", 0.0021, 0.3343, 0.0126], ["Ga", 0.1661, 0.6661, 0.0558], ["Ga", 0.3342, 0.9997, 0.0556], ["Ga", 0.1664, 0.1662, 0.0548], ["Ga", 0.3345, 0.5004, 0.0552], ["Ga", 0.5017, 0.8353, 0.055], ["Ga", 0.5003, 0.3345, 0.0548], ["Ga", 0.6656, 0.6664, 0.0544], ["Ga", 0.8328, 0.9998, 0.0542], ["Ga", 0.6659, 0.1665, 0.055], ["Ga", 0.8342, 0.4994, 0.0549], ["Ga", 0.9995, 0.8331, 0.0562], ["Ga", 0.0002, 0.3339, 0.0544], ["N", 0.0, 0.5, 0.0687], ["N", 0.1667, 0.8333, 0.0687], ["N", 0.0, 0.0, 0.0687], ["N", 0.1667, 0.3333, 0.0687], ["N", 0.3333, 0.6667, 0.0687], ["N", 0.3333, 0.1667, 0.0687], ["N", 0.5, 0.5, 0.0687], ["N", 0.6667, 0.8333, 0.0687], ["N", 0.5, 0.0, 0.0687], ["N", 0.6667, 0.3333, 0.0687], ["N", 0.8333, 0.6667, 0.0687], ["N", 0.8333, 0.1667, 0.0687], ["Ga", 0.0, 0.5, 0.1102], ["Ga", 0.1667, 0.8333, 0.1102], ["Ga", 0.0, 0.0, 0.1102], ["Ga", 0.1667, 0.3333, 0.1102], ["Ga", 0.3333, 0.6667, 0.1102], ["Ga", 0.3333, 0.1667, 0.1102], ["Ga", 0.5, 0.5, 0.1102], ["Ga", 0.6667, 0.8333, 0.1102], ["Ga", 0.5, 0.0, 0.1102], ["Ga", 0.6667, 0.3333, 0.1102], ["Ga", 0.8333, 0.6667, 0.1102], ["Ga", 0.8333, 0.1667, 0.1102], ["N", 0.1667, 0.6667, 0.1238], ["N", 0.3333, 1.0, 0.1238], ["N", 0.1667, 0.1667, 0.1238], ["N", 0.3333, 0.5, 0.1238], ["N", 0.5, 0.8333, 0.1238], ["N", 0.5, 0.3333, 0.1238], ["N", 0.6667, 0.6667, 0.1238], ["N", 0.8333, 1.0, 0.1238], ["N", 0.6667, 0.1667, 0.1238], ["N", 0.8333, 0.5, 0.1238], ["N", 0.0, 0.8333, 0.1238], ["N", 1.0, 0.3333, 0.1238], ["Ga", 0.1667, 0.6667, 0.1654], ["Ga", 0.3333, 1.0, 0.1654], ["Ga", 0.1667, 0.1667, 0.1654], ["Ga", 0.3333, 0.5, 0.1654], ["Ga", 0.5, 0.8333, 0.1654], ["Ga", 0.5, 0.3333, 0.1654], ["Ga", 0.6667, 0.6667, 0.1654], ["Ga", 0.8333, 1.0, 0.1654], ["Ga", 0.6667, 0.1667, 0.1654], ["Ga", 0.8333, 0.5, 0.1654], ["Ga", 0.0, 0.8333, 0.1654], ["Ga", 1.0, 0.3333, 0.1654], ["N", 0.0, 0.5, 0.179], ["N", 0.1667, 0.8333, 0.179], ["N", 0.0, 0.0, 0.179], ["N", 0.1667, 0.3333, 0.179], ["N", 0.3333, 0.6667, 0.179], ["N", 0.3333, 0.1667, 0.179], ["N", 0.5, 0.5, 0.179], ["N", 0.6667, 0.8333, 0.179], ["N", 0.5, 0.0, 0.179], ["N", 0.6667, 0.3333, 0.179], ["N", 0.8333, 0.6667, 0.179], ["N", 0.8333, 0.1667, 0.179], ["Ga", 0.0, 0.5, 0.2205], ["Ga", 0.1667, 0.8333, 0.2205], ["Ga", 0.0, 0.0, 0.2205], ["Ga", 0.1667, 0.3333, 0.2205], ["Ga", 0.3333, 0.6667, 0.2205], ["Ga", 0.3333, 0.1667, 0.2205], ["Ga", 0.5, 0.5, 0.2205], ["Ga", 0.6667, 0.8333, 0.2205], ["Ga", 0.5, 0.0, 0.2205], ["Ga", 0.6667, 0.3333, 0.2205], ["Ga", 0.8333, 0.6667, 0.2205], ["Ga", 0.8333, 0.1667, 0.2205], ["N", 0.1667, 0.6667, 0.2341], ["N", 0.3333, 1.0, 0.2341], ["N", 0.1667, 0.1667, 0.2341], ["N", 0.3333, 0.5, 0.2341], ["N", 0.5, 0.8333, 0.2341], ["N", 0.5, 0.3333, 0.2341], ["N", 0.6667, 0.6667, 0.2341], ["N", 0.8333, 1.0, 0.2341], ["N", 0.6667, 0.1667, 0.2341], ["N", 0.8333, 0.5, 0.2341], ["N", 0.0, 0.8333, 0.2341], ["N", 1.0, 0.3333, 0.2341], ["H", 0.3333, 1.0, 0.2557], ["H", 0.1667, 0.1667, 0.2557], ["H", 0.3333, 0.5, 0.2557], ["H", 0.5, 0.8333, 0.2557], ["H", 0.6667, 0.6667, 0.2557], ["H", 0.6667, 0.1667, 0.2557], ["H", 0.8333, 0.5, 0.2557], ["H", 0.0, 0.8333, 0.2557], ["H", 1.0, 0.3333, 0.2557], ["O", 0.5096, 0.7912, 0.7579], ["O", 0.0511, 0.7907, 0.8545], ["O", 0.0177, 0.953, 0.8294], ["N", 0.4819, 0.4651, 0.6328], ["Al", 0.6882, 0.9075, 0.7626], ["Al", 0.6562, 0.1928, 0.9418], ["Al", 0.6537, 0.1937, 0.6498], ["O", 0.6196, 0.5556, 0.7809], ["O", 0.9013, 0.4041, 0.7782], ["O", 0.8666, 0.675, 0.9629], ["B", 0.5138, 0.5059, 0.7598], ["Al", 0.0467, 0.7374, 0.7531], ["O", 0.6927, 0.2992, 0.8043], ["Al", 0.5831, 0.2083, 0.8312], ["N", 0.1504, 0.8455, 0.72], ["O", 0.5694, 0.1536, 0.6842], ["B", 0.2609, 0.8165, 0.7022], ["B", 0.8478, 0.7754, 0.892], ["B", 0.2405, 0.9999, 0.7276], ["B", 0.4219, 0.0932, 0.9479], ["O", 0.2137, 0.7119, 0.6794], ["O", 0.5365, 0.9203, 0.6831], ["Al", 0.3271, 0.7322, 0.7599], ["B", 0.2439, 0.7469, 0.6507], ["B", 0.3349, 0.4026, 0.9458], ["O", 0.3433, 0.4581, 0.6737], ["N", 0.3431, 0.3694, 0.8641], ["B", 0.3841, 0.4191, 0.8937], ["N", 0.4964, 0.1836, 0.9215], ["O", 0.2961, 0.1733, 0.7953], ["B", 0.4805, 0.0057, 0.6834], ["O", 0.8123, 0.6329, 0.6362], ["O", 0.1203, 0.8104, 0.963], ["O", 0.2092, 0.3518, 0.9613], ["O", 0.1811, 0.077, 0.7233], ["Al", 0.1302, 0.0999, 0.8104], ["O", 0.8341, 0.2489, 0.6409], ["O", 0.0487, 0.5312, 0.9609], ["N", 0.4699, 0.396, 0.8166], ["N", 0.388, 0.0724, 0.7378], ["O", 0.3596, 0.9687, 0.8752], ["B", 0.5954, 0.5216, 0.8093], ["Al", 0.8297, 0.4266, 0.7452], ["B", 0.8152, 0.9596, 0.6474], ["Al", 0.4709, 0.6852, 0.8782], ["N", 0.1186, 0.3854, 0.8611], ["O", 0.3394, 0.7082, 0.965], ["Al", 0.8605, 0.963, 0.7084], ["O", 0.5057, 0.549, 0.8982], ["B", 0.4454, 0.9424, 0.8567], ["Al", 0.9484, 0.1578, 0.765], ["O", 0.3437, 0.9552, 0.6877], ["N", 0.2998, 0.3435, 0.9176], ["B", 0.0066, 0.3581, 0.8441], ["N", 0.9848, 0.4307, 0.7259], ["O", 0.8381, 0.0021, 0.6743], ["O", 0.6998, 0.9064, 0.7248], ["Al", 0.0435, 0.2951, 0.7087], ["Al", 0.5144, 0.5278, 0.6976], ["Al", 0.8674, 0.6737, 0.6759], ["O", 0.5408, 0.0391, 0.8394], ["Al", 0.472, 0.8443, 0.9422], ["B", 0.1582, 0.4644, 0.8879], ["O", 0.0349, 0.4773, 0.6318], ["N", 0.0269, 0.3951, 0.6772], ["O", 0.9776, 0.9208, 0.9611], ["N", 0.2059, 0.3404, 0.6344], ["Al", 0.0793, 0.4786, 0.7625], ["N", 0.4809, 0.4851, 0.9558], ["B", 0.3918, 0.9997, 0.7601], ["B", 0.6998, 0.7034, 0.847], ["Al", 0.5196, 0.2289, 0.7159], ["O", 0.7671, 0.7809, 0.9143], ["N", 0.3727, 0.395, 0.7678], ["O", 0.217, 0.3635, 0.7258], ["O", 0.9592, 0.7622, 0.9013], ["N", 0.0449, 0.8573, 0.6715], ["B", 0.8327, 0.3457, 0.8041], ["B", 0.4393, 0.3436, 0.8463], ["O", 0.1398, 0.664, 0.7672], ["O", 0.3437, 0.7856, 0.7223], ["O", 0.1974, 0.0533, 0.6387], ["N", 0.1998, 0.8298, 0.6355], ["B", 0.9676, 0.8457, 0.8471], ["O", 0.5843, 0.7106, 0.8513], ["B", 0.3523, 0.4157, 0.646], ["B", 0.9779, 0.4748, 0.6972], ["B", 0.1509, 0.9138, 0.6503], ["O", 0.9489, 0.0384, 0.6312], ["B", 0.2505, 0.407, 0.7563], ["O", 0.6574, 0.3384, 0.9612], ["O", 0.414, 0.8071, 0.8613], ["Al", 0.4398, 0.1441, 0.886], ["O", 0.5147, 0.7713, 0.912], ["B", 0.2079, 0.3308, 0.8509], ["O", 0.804, 0.1926, 0.9618], ["O", 0.6508, 0.3382, 0.6344], ["B", 0.0334, 0.735, 0.881], ["N", 0.6532, 0.8322, 0.9573], ["O", 0.0981, 0.3253, 0.7703], ["N", 0.8902, 0.8044, 0.7115], ["N", 0.3564, 0.1572, 0.9622], ["N", 0.6836, 0.8603, 0.6356], ["Al", 0.5864, 0.6741, 0.9302], ["O", 0.7764, 0.0741, 0.7753], ["O", 0.6737, 0.5509, 0.6808], ["O", 0.0079, 0.0508, 0.7809], ["N", 0.4981, 0.263, 0.8568], ["O", 0.7, 0.6101, 0.8275], ["Al", 0.18, 0.6895, 0.9489], ["O", 0.0977, 0.6644, 0.8876], ["Al", 0.5198, 0.8025, 0.7169], ["O", 0.8067, 0.833, 0.7672], ["O", 0.1185, 0.2003, 0.6847], ["O", 0.0327, 0.8562, 0.7742], ["O", 0.2839, 0.5902, 0.8869], ["Al", 0.2556, 0.2443, 0.7092], ["O", 0.9187, 0.5476, 0.6869], ["B", 0.948, 0.9092, 0.7749], ["O", 0.3024, 0.8065, 0.9235], ["N", 0.3288, 0.6818, 0.6394], ["O", 0.2676, 0.5467, 0.759], ["Al", 0.523, 0.7889, 0.6581], ["O", 0.6681, 0.3177, 0.7339], ["O", 0.7516, 0.1645, 0.915], ["Al", 0.2777, 0.7578, 0.8882], ["O", 0.3699, 0.906, 0.7778], ["O", 0.5202, 0.6937, 0.6887], ["Al", 0.6453, 0.4889, 0.6463], ["Al", 0.2059, 0.4971, 0.6576], ["N", 0.4973, 0.0193, 0.9578], ["O", 0.5381, 0.0406, 0.6332], ["O", 0.4339, 0.3154, 0.7017], ["Al", 0.4978, 0.3219, 0.9461], ["N", 0.8321, 0.7883, 0.8623], ["N", 0.5726, 0.5753, 0.7339], ["B", 0.3736, 0.3165, 0.7932], ["B", 0.0346, 0.8493, 0.7016], ["Al", 0.1121, 0.1511, 0.65], ["O", 0.9468, 0.1316, 0.7271], ["B", 0.8385, 0.1581, 0.9344], ["Al", 0.1068, 0.2744, 0.9278], ["N", 0.9066, 0.3405, 0.8278], ["O", 0.8695, 0.6036, 0.7481], ["B", 0.9553, 0.3673, 0.6497], ["N", 0.9392, 0.1133, 0.9326], ["B", 0.9866, 0.7968, 0.9605], ["Al", 0.7624, 0.6823, 0.7417], ["O", 0.1547, 0.2435, 0.8289], ["O", 0.0886, 0.407, 0.9118], ["Al", 0.8359, 0.9244, 0.9408]]}, "definitions": "The barrier for holes is the channel's valence edge less the insulator's, and that for electrons is the insulator's conduction edge less the channel's. By our own rule, the glass's valence edge passes over one filled level for every 20 anions, which in oxides usually puts it 0.2 to 0.7 eV under the highest, and with nitrogen can put it further. Its conduction edge passes over up to as many empty levels that are spread over fewer than ten atoms.", "run_times": ["r²SCAN and HSE06 on the channel's crystal (4 atoms): 11 s on 16 vCPUs (Intel Xeon).", "melt, quench and vibrations of the glass with PET-MAD, 6 runs (134 atoms): 3,518 to 6,356 s each on 4 vCPUs (AMD EPYC).", "r²SCAN relaxation of the glass in the DFT code, 6 runs (134 atoms): 129 to 418 s each on 16 vCPUs (AMD EPYC, Intel Xeon).", "levels of the glass in the DFT code, once with HSE06 and twice with dielectric-dependent PBE0, 6 runs (134 atoms): 173 to 423 s each on 16 vCPUs (AMD EPYC, Intel Xeon).", "melt and quench of the insulator on the channel with PET-MAD, 10 runs (319 atoms): 717 to 1,908 s each on 16 vCPUs (AMD EPYC, Intel Xeon).", "r²SCAN relaxation of the stack in the DFT code, 10 runs (409 atoms): 470 to 1,843 s each on 16 vCPUs (AMD EPYC, Intel Xeon)."]}